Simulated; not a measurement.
{"what": "The passage of one Ne atom from the gas through graphene with a divacancy whose 4 rim atoms each carry one H.", "series": ["Gases through graphene with a divacancy whose 4 rim atoms each carry one H (the gas changes)", "Ne through openings in graphene (the opening changes)"], "method": "Plane-wave PAW DFT in VASP 6.6.1, with Gaussian smearing of 0.05 eV, and a correction of the energy for the cell's dipole. Structures, and every value that names no other method, are from r²SCAN+rVV10 on a shifted 2×2 k-mesh, at its own lattice constant. Structures, paths and vibrations are on quicker settings (450 eV, coarser grids and softer datasets), and the values under energies are single points at 500 eV. At each minimum and top the next lower total moment was tried too. So was the next higher, if the free guest and the empty sheet have that much, if moments were opposed, or if the gap for turning a spin was under 1.2 eV. Where a low-lying state had two or more unpaired electrons on separate atoms, one start with those opposed was tried as well. The values of HSE06+D3(BJ), rev-vdW-DF2, RPBE+D3(0) are single points at those structures, from r²SCAN+rVV10's lowest spin state and any of another total within 0.4 eV, and not their own minima or saddles. D3 is added by the library dftd3, with no three-body term. Each value under energies includes the change that r²SCAN+rVV10 gave on a shifted 4×4 k-mesh. The periodic cell is neutral, with one guest, and the sheet free-standing, with no substrate or field. Spin is collinear, with no spin–orbit coupling. Energies are static, with no zero-point or thermal terms, except where they say so.", "search": "The learned potential PET-MAD-S 1.6 proposed the structures. It relaxed the gas from 36 random places and turns within the sheet, each at a fixed height and within 2.1 Å of the defect's middle, and from ten above it. From 1 of the lowest of those in which the gas and the sheet stayed whole, it pulled the gas out to both sides, which gave 1 whole way through. r²SCAN+rVV10 followed the lowest from end to end, by our own optimiser: each image was relaxed across the path, with a spring to its proposed place, and the saddles of any highest humps were then converged with no spring. A saddle's order was tested only in the gas's own vibrations. Minima were relaxed in r²SCAN+rVV10 with every atom free and the cell fixed. No way was tried on which the gas comes out in pieces or changes atoms with the sheet, and reactions weren't searched for, so a lower route or minimum may exist.", "lab_check": "This kind missed four of its five marks against measurements, in r²SCAN+rVV10, one of them only for want of two rates. The barriers out of bilayer silica's cage for Ar, Kr and Xe are 1% under, 11% over and 22% over those that we infer from release temperatures on Ru (Zhong et al., Adv. Funct. Mater. 29, 1806583), so their rise from Ar to Xe is 57% too steep. Ten wells on graphene are 19% deeper in all than values scaled from graphite's, and neon's twice as deep. Three wells' heights are within 4%. Of twelve measured limits on rates through perfect sheets, ten are met, and for two we have no rate. We found no measured barrier for a known vacancy, boundary or hole, so those are unchecked.", "known_errors": "The search can miss a lower path or minimum. Eight random cases were searched again, harder and from another seed: seven gave the same within 2 meV, and one a top 16% higher. In cells 1.8 times as large, three cases on graphene and h-BN had tops and wells within 7%. The other functionals are at the main one's lattice constant, so part of their spread is strain. In graphene and h-BN, RPBE gains about 0.8 eV for each Å by which the sheet's bonds lengthen in all, which can be most of a low barrier, and rev-vdW-DF2 a third of that. On the chalcogenides that turns the relaxations' noise into up to 0.01 eV, or all of helium's well. ", "definitions": "Energies count from the free, relaxed gas and the empty sheet, unless they say otherwise. The path runs from above the sheet to below it. A height is that of the gas's centre of mass over the sheet's middle plane, as that lies about the opening. A well is a minimum in which the gas is whole, and none of its atoms lies within 1.2 times their covalent radii's sum of one of the sheet's. A minimum that fails that test counts as bonded, but for a noble gas's. The energy that is simply called the well's is that of the lowest before the path's first hump, or where the faces are alike, of any deeper one after its last, whose mirror image would come first. One within the opening is any between the first and last humps, and can lie outside the sheet. The contacts are the shortest, and the tightest for the atoms' covalent radii, and needn't be whole shells. An element's widening is the mean move, away from the gas and within the sheet's plane, of its atom that is nearest to the gas and any up to 0.3 Å further.", "empty_sheet": {"cell": "C70H4", "lattice_constant_A": 2.456, "faces_are_alike": true, "widest_straight_channel_radius_to_the_nuclei_A": 1.35, "buckling_A": 1.18, "cell_moment_muB": 0, "about": "It was relaxed from the lowest form that an earlier search, in our DFT code, had found from starts near the plain cut. One whose atoms have hopped to other sites could be lower.", "largest_move_as_the_opening_relaxed_A": 1.49}, "free_gas": {"moment_muB": 0}, "energies": {"top_over_the_free_gas_eV": {"r²SCAN+rVV10": 3.25, "HSE06+D3(BJ)": 3.51, "rev-vdW-DF2": 3.17, "RPBE+D3(0)": 3.2}, "well_over_the_free_gas_eV": {"r²SCAN+rVV10": -0.072, "HSE06+D3(BJ)": -0.037, "rev-vdW-DF2": -0.045, "RPBE+D3(0)": -0.046}, "top_over_the_well_eV": {"r²SCAN+rVV10": 3.32, "HSE06+D3(BJ)": 3.54, "rev-vdW-DF2": 3.21, "RPBE+D3(0)": 3.24}}, "agreement": {"top_over_the_free_gas": "The 4 functionals span 0.34 eV (10% of r²SCAN+rVV10's value), and agree on the sign.", "well_over_the_free_gas": "The 4 functionals span 0.035 eV (49% of r²SCAN+rVV10's value), and agree on the sign."}, "the_gas's_vibrations_per_cm": {"about": "Harmonic, with the sheet held still, and negative where imaginary. Those under about 100 are within the noise.", "at_the_top": [386, 433], "along_the_path": -142}, "what_zero_point_energy_would_add_to_the_top_eV": 0.051, "rates": {"about": "Passages a second through one opening, from the gas at 1 bar, by harmonic transition-state theory with no tunnelling: the prefactor times exp(−top/kT). The prefactor has the ideal gas's free energy, and its vibrations and zero-point energy, free and at the top, with the sheet held still and soft or imaginary modes taken as at least 50 cm⁻¹. It counts one saddle, however many alike there are, and assumes that the opening is empty, so it's rough, by a factor of ten or more. A method whose rate would exceed that at which the gas arrives at the channel is left out.", "at_25_C": {"the_gas's_entropy_J_per_mol_K": 146, "log10_of_arrivals_per_s": 8.3, "log10_of_the_prefactor_per_s": 5.5, "log10_of_the_rate_per_s": {"r²SCAN+rVV10": -49.4, "HSE06+D3(BJ)": -53.8, "rev-vdW-DF2": -48.1, "RPBE+D3(0)": -48.6}, "spread_in_decades": 5.7}, "at_400_C": {"the_gas's_entropy_J_per_mol_K": 163, "log10_of_arrivals_per_s": 8.1, "log10_of_the_prefactor_per_s": 5.8, "log10_of_the_rate_per_s": {"r²SCAN+rVV10": -18.5, "HSE06+D3(BJ)": -20.5, "rev-vdW-DF2": -17.9, "RPBE+D3(0)": -18.2}, "spread_in_decades": 2.5}}, "well_before_the_top": {"height_A": 2.48, "from_the_axis_A": 1.54, "closest_contacts_A": ["Ne to H 2.69", "Ne to H 2.70", "Ne to C 3.24", "Ne to C 3.24", "Ne to C 3.40", "Ne to C 3.41"], "bader_charge_e": -0.01, "largest_move_of_a_sheet_atom_A": 0.01, "cell_moment_muB": 0}, "top_of_the_path": {"height_A": 0.0, "from_the_axis_A": 0.0, "closest_contacts_A": ["Ne to C 2.25", "Ne to C 2.25", "Ne to C 2.26", "Ne to C 2.25", "Ne to H 1.91", "Ne to H 1.91"], "bader_charge_e": -0.05, "widening_A": {"C": 0.09, "H": 0.23}, "largest_move_of_a_sheet_atom_A": 0.6, "cell_moment_muB": 0, "energy_of_deforming_the_sheet_alone_eV": 1.51}, "path": {"about": "In r²SCAN+rVV10 on the quicker settings and the coarser mesh, with the smearing's entropy. Here energies count from the first image, in which the gas is already near the sheet, at about -0.02 eV from the free gas. The images include the saddles that were climbed. The others are only roughly relaxed, on springs, and can lie a few per cent over those. Of two humps that mirror each other only one was climbed.", "images_height_A": [3.87, 3.34, 2.82, 2.3, 1.99, 1.53, 1.02, 0.64, 0.25, 0.0, -0.56, -0.94, -1.39, -1.87, -2.3, -2.82, -3.34, -3.87], "images_eV": [0.0, -0.01, -0.04, -0.04, 0.02, 0.43, 1.47, 2.53, 3.14, 3.25, 2.72, 1.75, 0.63, 0.08, -0.04, -0.04, -0.02, 0.0], "saddles": [{"height_A": 0.0, "eV": 3.25}]}, "structures": {"about": "Cartesian positions in Å, from r²SCAN+rVV10, of the guest and then of 24 of the sheet's atoms about its way.", "cell": [[14.737, 0.0, 0.0], [-7.368, 12.762, 0.0], [0.0, 0.0, 14.0]], "empty": ["C -1.83 2.49 0.25", "C -0.62 1.86 0.59", "C 1.84 -3.91 -0.17", "C 0.62 -1.86 -0.59", "C 1.83 -2.49 -0.25", "C 1.92 0.40 0.59", "C 3.07 -0.34 0.25", "C 0.61 2.52 0.53", "C 1.87 1.79 0.53", "C 0.62 3.92 0.31", "C 3.05 -1.76 0.00", "C 3.08 2.50 0.31", "C -4.30 -0.36 -0.17", "C -3.08 -2.50 -0.31", "C -3.07 0.34 -0.25", "C -1.92 -0.40 -0.59", "C -3.05 1.76 0.00", "C -0.62 -3.92 -0.31", "C -1.87 -1.79 -0.53", "C -0.61 -2.52 -0.53", "H -1.03 0.14 -0.87", "H -0.64 0.82 0.87", "H 1.03 -0.14 0.87", "H 0.64 -0.82 -0.87"], "well_before_the_top": ["Ne -0.78 -1.33 2.47", "C -1.83 2.49 0.25", "C -0.62 1.86 0.59", "C 1.84 -3.91 -0.17", "C 0.62 -1.87 -0.59", "C 1.83 -2.49 -0.25", "C 1.92 0.40 0.59", "C 3.07 -0.34 0.25", "C 0.61 2.52 0.53", "C 1.87 1.79 0.53", "C 0.62 3.92 0.31", "C 3.05 -1.76 0.00", "C 3.09 2.50 0.31", "C -4.30 -0.36 -0.17", "C -3.08 -2.50 -0.31", "C -3.07 0.34 -0.25", "C -1.92 -0.40 -0.59", "C -3.05 1.76 0.00", "C -0.62 -3.92 -0.31", "C -1.87 -1.79 -0.54", "C -0.61 -2.52 -0.54", "H -1.03 0.14 -0.87", "H -0.64 0.82 0.86", "H 1.03 -0.14 0.86", "H 0.64 -0.82 -0.87"], "top_of_the_path": ["Ne 0.00 0.00 0.00", "C -1.84 2.50 0.35", "C -0.67 1.94 0.93", "C 1.84 -3.91 -0.20", "C 0.67 -1.94 -0.93", "C 1.84 -2.50 -0.35", "C 2.02 0.39 0.93", "C 3.08 -0.34 0.35", "C 0.60 2.53 0.81", "C 1.89 1.79 0.81", "C 0.62 3.92 0.45", "C 3.04 -1.75 0.00", "C 3.08 2.50 0.45", "C -4.31 -0.37 -0.20", "C -3.08 -2.50 -0.45", "C -3.08 0.34 -0.35", "C -2.02 -0.39 -0.93", "C -3.04 1.75 0.00", "C -0.62 -3.92 -0.45", "C -1.89 -1.79 -0.81", "C -0.60 -2.53 -0.81", "H -1.26 0.19 -1.42", "H -0.80 0.99 1.42", "H 1.26 -0.19 1.42", "H 0.80 -0.99 -1.42"]}, "run_times": ["r²SCAN+rVV10 relaxations of the perfect sheet's unit in VASP, at eight lattice constants (2 atoms): 292 s on 8 vCPUs (AMD EPYC).", "r²SCAN+rVV10 relaxation in VASP, with any trials of other spin states, 5 runs (74 to 75 atoms): 727 to 1,241 s each on 16 vCPUs (AMD EPYC, Intel Xeon).", "a search for resting places and paths, by the learned potential PET-MAD-S 1.6 (75 atoms): 302 s on 8 vCPUs (AMD EPYC).", "r²SCAN+rVV10 relaxation of one image across its path, in VASP, 18 runs (75 atoms): 224 to 882 s each on 16 vCPUs (AMD EPYC, Intel Xeon).", "r²SCAN+rVV10 search for a saddle in VASP, with the guest's vibrations and any trials of other spin states there (75 atoms): 2,385 s on 16 vCPUs (AMD EPYC).", "single points in VASP, with any trials of other spin states, by r²SCAN+rVV10, rev-vdW-DF2, RPBE+D3(0), 3 runs (74 to 75 atoms): 3,429 to 4,827 s each on 16 vCPUs (AMD EPYC, Intel Xeon).", "single points in VASP, with any trials of other spin states, by r²SCAN+rVV10, HSE06+D3(BJ), 3 runs (74 to 75 atoms): 1,882 to 3,053 s each on 32 vCPUs (AMD EPYC, Intel Xeon).", "single points in VASP, with any trials of other spin states, by r²SCAN+rVV10 (74 atoms): 2,029 s on 16 vCPUs (AMD EPYC).", "single points in VASP, with any trials of other spin states, by r²SCAN+rVV10, rev-vdW-DF2, RPBE+D3(0) (1 atoms): 257 s on 8 vCPUs (AMD EPYC).", "single points in VASP, with any trials of other spin states, by r²SCAN+rVV10, HSE06+D3(BJ) (1 atoms): 100 s on 8 vCPUs (AMD EPYC).", "single points in VASP, with any trials of other spin states, by r²SCAN+rVV10 (1 atoms): 58 s on 8 vCPUs (AMD EPYC)."]}